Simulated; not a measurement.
{"reaction": "AlH2(nPr) → AlH + C3H8", "what": "Reductive elimination of H–nPr from dihydrido(propyl)aluminium, in the gas", "ligands": {"nPr": "propyl"}, "about": "Each species is calculated as one uncharged molecule in vacuum, in its lowest form found, whatever its form in a real solid, liquid or vapour. Molecules are chosen to fill series, and some have never been made.", "series": ["Reductive elimination of H–nPr from MH2(nPr), in the gas", "Reductive elimination of H–X from AlH2X, in the gas"], "method": {"program": "The DFT code, in Gaussian basis sets, with all electrons and scalar relativity (X2C).", "structures": "Shapes, conformers and spins were searched with the learned potential OrbMol-v2. The lowest few of each spin were then relaxed in PBE0-D3(BJ), which also gave the harmonic vibrations. That used x2c-TZVPPall on C and H, and the energies' basis on other atoms.", "energies": "Single points on those structures, each with a search for lower electronic states, in x2c-TZVPPall (quadruple zeta from K on) with added diffuse functions, and with no counterpoise correction. Open shells are unrestricted, and so is a singlet where that lowers it. Each species has the spin that is lowest in ωB97M-V, which is the main method. ωB97M(2) is a double hybrid.", "CCSD(T)": "On restricted Hartree–Fock orbitals, in x2c-TZVPPall, plus MP2's change on going to x2c-QZVPPall with added diffuse functions. Hf to Hg instead have cc-pwCVTZ-PP and cc-pwCVQZ-PP, with core potentials. The valence is correlated, with any shells just under it, and the rest is frozen. It isn't extrapolated to a complete basis.", "thermal_terms": "An ideal gas at 1 bar, of rigid rotors with PBE0-D3(BJ)'s unscaled harmonic vibrations. The entropy of modes under about 100 cm⁻¹ is damped by Grimme's formula. Only one conformer counts, so entropies and free energies of floppy molecules are rough. All the methods share these terms, and the spin–orbit shift.", "charges_and_bond_orders": "Intrinsic charges and spin populations come from the DFT code's own form of intrinsic atomic orbitals, and bond orders are Wiberg–Mayer indices in similar orbitals.", "spin_orbit_coupling": "Only degenerate radicals' first-order lowering is counted, from their PBE0 orbitals, or for a free atom from the DFT code's built-in PBE atom."}, "check_against_measurements": "This reaction counts as unchecked, as the check had too few cases like it. On 16 measured enthalpies of reductive elimination (of H2, CH4, SiH4 or a halogen, mostly from groups 13 and 14), ωB97M-V is off by a mean of 11 kJ/mol (3.7%), and passes the marks that were set beforehand.", "check_of_the_search": "Of 139 random reactions that were searched again, with 2.5 times the effort and other random starts, 0 of 263 species and 2 of 32 saddles came out over 4 kJ/mol lower. The largest fall in a barrier was 41 kJ/mol (13%). The reaction enthalpies moved by a mean of 0.1 kJ/mol (0.04%). That leaves out 1 whose repeat hadn't ended.", "products_less_reactants": {"enthalpy_at_298_K_kJ_per_mol": {"ωB97M-V": 101.6, "PBE0-D3(BJ)": 109.6, "r²SCAN-D4": 123.6, "ωB97M(2)": 101.4, "CCSD(T)": 99.6}, "agreement": "The 5 values agree on its sign. They span 24 kJ/mol, or 24% of ωB97M-V's.", "its_parts_kJ_per_mol": {"ωB97M-V electronic energy": 95.2, "spin–orbit shift": 0.0, "PBE0-D3(BJ) zero-point energy": 3.9, "heating to 298 K": 2.5}, "PBE0-D3(BJ)_entropy_at_298_K_J_per_mol_K": 119, "ωB97M-V_Gibbs_energy_at_1_bar_kJ_per_mol": {"298 K": 66, "500 K": 41, "700 K": 18}, "D3(BJ)_dispersion's_part_of_PBE0's_value_kJ_per_mol": 6.5}, "barrier": {"path": "One step, in the reactant's spin, in which a hydrogen moves from the centre to the ligand, which leaves. No other mechanism was searched, and one may be faster.", "search": "It's the lowest found in 48 tries with the learned potential OrbMol-v2, refined in PBE0-D3(BJ). Only the potential's own saddle, which lies close by, was followed downhill to both sides.", "check_against_measurements": "This reaction counts as unchecked, as the check had too few cases like it. A check on 9 measured activation energies (of β-hydride elimination from alkyls of B, Al and Ga, and of the decay of SiH4, Si2H6 and GeH4) missed its marks, as only 5 gave a saddle in PBE0. With ωB97M-V added for such saddles, 9 of the same cases give one, and ωB97M-V is off by a mean of 10 kJ/mol (6.3%), and most on Si2H6, whose saddle lies under its products. Its changes between like molecules are 83% off, and too few are clear for a verdict.", "from_the_separate_reactants_to_the_saddle_without_tunnelling": {"enthalpy_at_298_K_kJ_per_mol": {"ωB97M-V": 252.3, "PBE0-D3(BJ)": 227.3, "r²SCAN-D4": 215.8, "ωB97M(2)": 254.8, "CCSD(T)": 244.7}, "agreement": "The 5 values agree on its sign. They span 39 kJ/mol, or 15% of ωB97M-V's.", "its_parts_kJ_per_mol": {"ωB97M-V electronic energy": 260.3, "spin–orbit shift": 0.0, "PBE0-D3(BJ) zero-point energy": -5.5, "heating to 298 K": -2.5}, "PBE0-D3(BJ)_entropy_at_298_K_J_per_mol_K": -20, "ωB97M-V_Gibbs_energy_at_1_bar_kJ_per_mol": {"298 K": 258, "500 K": 261, "700 K": 265}, "D3(BJ)_dispersion's_part_of_PBE0's_value_kJ_per_mol": -1.6}, "saddle_in_PBE0-D3(BJ)": {"imaginary_wavenumber_cm⁻¹": 979, "breaking": [{"bond": "Al–H", "length_Å": 1.6, "order": 0.73}, {"bond": "Al–C", "length_Å": 2.323, "order": 0.6}], "forming": [{"bond": "C–H", "length_Å": 1.787, "order": 0.21}], "moving_hydrogen's_intrinsic_charge_e": -0.07, "centre's_intrinsic_charge_e": 0.36, "atoms_Å": "Al 0.000 0.000 0.000; H -1.110 1.136 -0.123; H 1.323 0.184 0.881; C -2.198 -0.313 2.371; C -0.738 -0.656 2.160; C 0.227 0.426 2.272; H -2.449 0.618 1.860; H -2.400 -0.186 3.435; H -2.856 -1.095 1.989; H -0.434 -1.549 2.708; H -0.694 -1.228 1.057; H 1.134 0.243 2.831; H -0.160 1.435 2.353"}}, "rates": {"method": "Transition-state theory for this one path, with no tunnelling or recrossing. It's capped where the step or its reverse would outrun the collisions of hard spheres 5 Å across. It's the forward rate alone, in the high-pressure limit, so a small molecule at a reactor's pressure can be far slower, and a surface far faster. The rates aren't checked against measurements, and an error of 10 kJ/mol changes one 8-fold at 300 °C. The methods share their entropies, whose error can be tenfold too, and isn't in the spread.", "200 °C": {"log10_of_the_rate_per_s": {"ωB97M-V": -15.8, "PBE0-D3(BJ)": -13.0, "r²SCAN-D4": -11.8, "ωB97M(2)": -16.1, "CCSD(T)": -15.0}, "spread_across_methods_in_powers_of_ten": 4.3, "in_ωB97M-V": {"set_by": "the saddle", "ΔH_kJ_per_mol": 251, "log10_of_the_prefactor_of_exp(−ΔH/RT)_per_s": 11.9}}, "300 °C": {"log10_of_the_rate_per_s": {"ωB97M-V": -10.9, "PBE0-D3(BJ)": -8.6, "r²SCAN-D4": -7.5, "ωB97M(2)": -11.1, "CCSD(T)": -10.2}, "spread_across_methods_in_powers_of_ten": 3.6, "in_ωB97M-V": {"set_by": "the saddle", "ΔH_kJ_per_mol": 251, "log10_of_the_prefactor_of_exp(−ΔH/RT)_per_s": 12.0}}, "400 °C": {"log10_of_the_rate_per_s": {"ωB97M-V": -7.4, "PBE0-D3(BJ)": -5.4, "r²SCAN-D4": -4.5, "ωB97M(2)": -7.5, "CCSD(T)": -6.8}, "spread_across_methods_in_powers_of_ten": 3.0, "in_ωB97M-V": {"set_by": "the saddle", "ΔH_kJ_per_mol": 250, "log10_of_the_prefactor_of_exp(−ΔH/RT)_per_s": 12.0}}}, "species": [{"species": "AlH2(nPr)", "name": "dihydrido(propyl)aluminium", "formula": "C3H9Al", "spin": "singlet", "starts_relaxed": {"by the learned potential": 32, "by DFT, until clearly higher": 3}, "in_PBE0-D3(BJ)": {"bonds_to_the_centre": [{"ligand": "H", "count": 2, "distances_Å": {"Al–H": 1.589}, "bond_order": 0.92, "relaxed_force_constant_N_per_m": 207, "ligand's_intrinsic_charge_e": -0.23}, {"ligand": "nPr", "count": 1, "distances_Å": {"Al–C": 1.959}, "bond_order": 0.84, "relaxed_force_constant_N_per_m": 220, "ligand's_intrinsic_charge_e": -0.35}], "angles_degrees": {"C–Al–H": [120, 121], "H–Al–H": [119]}, "centre's_charge_e": {"intrinsic": 0.82, "Bader": 2.24}, "dipole_moment_D": 0.94, "highest_filled_level_eV": -7.5, "orbital_gap_eV": 6.2, "zero_point_energy_kJ_per_mol": 277.4, "entropy_at_298_K_J_per_mol_K": 337, "strongest_harmonic_infrared_bands_[cm⁻¹,km/mol]": [[505, 60], [688, 166], [785, 248], [1892, 167], [1901, 260]], "atoms_Å": "Al 0.000 0.000 0.000; H -1.342 -0.379 0.763; H 0.623 -1.043 -1.028; C 3.193 0.909 0.677; C 2.313 1.828 -0.153; C 0.845 1.748 0.261; H 2.895 -0.138 0.555; H 3.120 1.152 1.740; H 4.244 0.980 0.390; H 2.416 1.563 -1.211; H 2.683 2.855 -0.064; H 0.730 2.049 1.310; H 0.246 2.477 -0.304"}}, {"species": "AlH", "name": "aluminium monohydride", "formula": "HAl", "spin": "singlet", "spins_tried": ["singlet", "triplet"], "starts_relaxed": {"by the learned potential": 14, "by DFT, until clearly higher": 2}, "in_PBE0-D3(BJ)": {"bonds_to_the_centre": [{"ligand": "H", "count": 1, "distances_Å": {"Al–H": 1.665}, "bond_order": 0.94, "relaxed_force_constant_N_per_m": 153, "ligand's_intrinsic_charge_e": -0.26}], "centre's_charge_e": {"intrinsic": 0.26, "Bader": 0.78}, "dipole_moment_D": 0.12, "highest_filled_level_eV": -5.83, "orbital_gap_eV": 4.01, "zero_point_energy_kJ_per_mol": 9.8, "entropy_at_298_K_J_per_mol_K": 188, "strongest_harmonic_infrared_bands_[cm⁻¹,km/mol]": [[1635, 704]], "atoms_Å": "Al 0.000 0.000 0.000; H -1.273 0.524 0.938"}}, {"species": "C3H8", "name": "propane", "formula": "C3H8", "smiles": "CCC", "spin": "singlet"}], "run_times": ["search over shapes, conformers and spins, with the learned potential OrbMol-v2, 3 runs (2 to 13 atoms): 13 to 54 s each on 4 vCPUs (AMD EPYC, Intel Xeon).", "PBE0-D3(BJ) relaxations and vibrations, in the DFT code, 3 runs (2 to 13 atoms): 12 to 122 s each on 4 vCPUs (AMD EPYC).", "single points in four functionals, with PBE0's charges and bond orders, in the DFT code, 4 runs (2 to 13 atoms): 17 to 82 s each on 4 vCPUs (AMD EPYC).", "CCSD(T) in a triple-zeta basis, and MP2 in a quadruple-zeta one, in the DFT code, 2 runs (13 atoms): 21 to 28 s each on 16 vCPUs (AMD EPYC).", "CCSD(T) in a triple-zeta basis, and MP2 in a quadruple-zeta one, in the DFT code (2 atoms): 6 s on 4 vCPUs (AMD EPYC).", "CCSD(T) in a triple-zeta basis, and MP2 in a quadruple-zeta one, in the DFT code (11 atoms): 12 s on 8 vCPUs (AMD EPYC).", "search for the saddle point, with the learned potential OrbMol-v2 (13 atoms): 437 s on 4 vCPUs (AMD EPYC).", "PBE0-D3(BJ) saddle search and vibrations, in the DFT code (13 atoms): 51 s on 4 vCPUs (AMD EPYC)."]}